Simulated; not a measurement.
{"formula": "Ra2SrS3", "space_group": "P-3m1", "property": "spin–orbit splittings at the band edges", "method": {"name": "r²SCAN with spin–orbit coupling", "program": "dft", "known_error": "In our tests on 11 semiconductors with no atom heavier than tellurium, r²SCAN's split-off energies were typically 5% under the measured ones (in Carrier and Wei, arXiv:cond-mat/0403409), while its gaps are usually too narrow, and its spin splittings have had only one test against measurement (Sakano et al., arXiv:1205.3005)."}, "notes": ["The bands, and so the gap, were made self-consistent with spin–orbit coupling, with no atom moved.", "The crystal has an inversion, which with time reversal keeps every level twofold, so no band's spins are split.", "The remaining notes are on the crystal's structure and ground state.", "Nearly all the compounds of Ra from which the hull is built are copies of like elements' compounds, so a missing competing phase is likelier than usual.", "The gap in r²SCAN+rVV10 is typically 20 to 30% too narrow, by our tests."], "structure": {"cell": {"a": 4.511, "c": 11.139}, "sites": [["Ra", "2d", "1/3", "2/3", 0.3241], ["Sr", "1a", 0, 0, 0], ["S", "1b", 0, 0, 0.5], ["S", "2d", "1/3", "2/3", 0.8519]], "relaxed_in": "r²SCAN+rVV10", "starting_structure": "a guess, made by putting other elements into another crystal's structure, with its cell estimated from like compounds, by learned potentials and a fit to DFT's volumes"}, "values": {"r²SCAN_gap_without_the_coupling_eV": 2.71, "r²SCAN_gap_with_the_coupling_eV": 2.66, "valence_top_at": "Γ", "conduction_bottom_at": "M", "valence_split_off_energy_eV": 0.2, "valence_spin_splitting_meV": 0, "valence_spin_splitting_coefficient_α_eV_Å": 0, "conduction_spin_splitting_meV": 0, "conduction_spin_splitting_coefficient_α_eV_Å": 0}, "ground_state": {"method": "r²SCAN+rVV10", "program": "dft", "energy_above_hull_meV_per_atom": 26, "magnetic_order": "none"}, "notes_on_the_results": {"notes": ["Without the coupling, the valence edge at Γ has three levels within 43 meV. With it, the second pair of levels there lies 41 meV lower than the first, and the third 227 meV lower. That fits one threefold level which the crystal field has split, with a split-off energy of 203 meV, though the levels' orbitals weren't examined.", "Without the coupling, the conduction edge isn't a threefold level that lies clear of the other bands, so it gets no split-off energy."]}, "run_times": {"this_property": ["r²SCAN single point, 2 runs (6 atoms): 6 s (50 k-points) and 14 s (243 k-points) on 4 vCPUs (Intel Xeon).", "r²SCAN single point with band energies, 3 runs (6 atoms, 50 k-points): from 9 s (bands at 11 k-points) to 15 s (bands at 52 k-points) on 4 vCPUs (Intel Xeon), summing to 34 s.", "r²SCAN+SOC single point with band energies (6 atoms, 50 k-points, with a search for the band edges over many further k-points): 77 s on 16 vCPUs (Intel Xeon).", "Together these used 24 vCPU-minutes."]}}